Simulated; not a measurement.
{"formula": "MgGaSn", "space_group": "P-1", "property": "Bader charges", "method": {"name": "r²SCAN, with Bader's analysis of the density", "program": "our DFT code", "known_error": "In our tests on over 100 crystals, our DFT code's and VASP's mean charges of an element differed by 0.01 e in the median, and by about 0.3 e at most, in perchlorates, where our DFT code's match a calculation with all the electrons."}, "notes": ["A Bader charge is not an oxidation state: in a salt it's usually smaller, and in an alloy it also counts how the atoms share the space.", "Our own script averages the atoms' charges, and gives any maximum of the density on a bond between two like atoms of a non-metal or metalloid to those atoms.", "Electrons between the atoms, as in an electride, count as an atom's unless the density has a maximum there.", "The values leave out spin–orbit coupling.", "The remaining notes are on the crystal's structure and ground state.", "r²SCAN puts grey tin, the reference for Sn, about 0.1 eV per atom too far below white tin, the metal (against the real difference in Mehl et al., arXiv:2010.07168). So a metal's formation energy can be about 0.1 eV too high for each Sn atom, as our fit to measured intermetallics also finds, with a wide scatter. That changes its energy above the hull only where elemental Sn is a competing phase."], "caution": "The crystal's structure or ground state is in some doubt; see the notes after the results.", "values": {"mean_charges_e": {"Mg": 1.53, "Ga": -0.9, "Sn": -0.63}, "mean_basin_volumes_Å3": {"Mg": 7.5, "Ga": 27.2, "Sn": 33.3}}, "structure": {"cell": {"a": 4.461, "b": 5.478, "c": 5.953, "alpha": 73.27, "beta": 80.01, "gamma": 79.82}, "sites": [["Mg", "2i", 0.1495, 0.1532, 0.1339], ["Ga", "2i", 0.3235, 0.6145, 0.158], ["Sn", "2i", 0.3036, 0.2211, 0.5927]], "relaxed_in": "r²SCAN", "starting_structure": "a calculated one from the Alexandria database"}, "ground_state": {"method": "r²SCAN", "program": "our DFT code", "energy_above_hull_meV_per_atom": 120, "magnetic_order": "none"}, "notes_on_the_results": {"notes": ["The remaining notes are on the crystal's structure and ground state.", "The crystal's relaxation moved far from the starting structure.", "Another structure of this formula, one built by analogy with a form of CaGaSn, in space group P6_3/mmc, lies 13 meV per atom below the crystal."]}, "run_times": {"this_property": ["Our DFT code, r²SCAN single point with Bader charges (6 atoms, 648 k-points): 8 s on 16 vCPUs (AMD EPYC)."]}}